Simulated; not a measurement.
{"formula": "Mg3BiSb", "space_group": "P-1", "property": "band gap under pressure", "method": {"name": "r²SCAN+rVV10, from cells of slightly less and more volume with the shape and atoms relaxed, at 0 K", "program": "dft", "known_error": "In our tests of r²SCAN on nine mostly stiff crystals without moments, the gap's dE/d ln V was on average 1.0 eV from the measured one and its dE/dP 7 meV per GPa, though a soft crystal's error per GPa can be many times that."}, "notes": ["The remaining notes are on the crystal's structure and ground state.", "The ground state's two gaps alone don't show whether spin–orbit coupling has inverted the bands.", "Without spin–orbit coupling, the gap in r²SCAN+rVV10 of a compound of Pb, Bi or Po can be far wider than the real one, as it is in PbTe and Bi₂Te₃.", "With spin–orbit coupling a gap in r²SCAN+rVV10 is usually too narrow, unless the bands are inverted, so it needn't be nearer the real one than the gap without."], "caution": "Some of these results are doubtful; see the notes after them.", "structure": {"cell": {"a": 4.665, "b": 8.217, "c": 8.301, "alpha": 98.52, "beta": 90, "gamma": 106.22}, "sites": [["Mg", "2i", 0.0633, 0.1175, 0.2058], ["Mg", "2i", 0.1855, 0.3672, 0.5774], ["Mg", "2i", 0.3106, 0.6279, 0.9344], ["Bi", "2i", 0.1276, 0.2456, 0.8872], ["Sb", "2i", 0.3662, 0.7381, 0.6186]], "relaxed_in": "r²SCAN+rVV10", "starting_structure": "a calculated one from the Alexandria database"}, "values": {"gap_slope_with_pressure_meV_per_GPa": null, "gap_slope_with_log_volume_eV": null, "least_direct_gap_slope_with_log_volume_eV": 1.08, "hydrostatic_bulk_modulus_GPa": 32.3}, "ground_state": {"method": "r²SCAN+rVV10", "program": "dft", "energy_above_hull_meV_per_atom": 20, "band_gap_eV": 1.12, "band_gap_with_spin_orbit_eV": 0.83, "magnetic_order": "none"}, "notes_on_the_results": {"notes": ["With 2% less and more volume (steps of 0.02 in ln V), and the shape and atoms relaxed, the pressure changes by +0.66 and −0.63 GPa, which is a bulk modulus of 32.3 GPa. Each 1% of volume changes a by 0.27%, b by 0.51% and c by 0.35%, and the angles too.", "The r²SCAN+rVV10 gap changes by −25 meV when squeezed and by −26 meV when stretched. Those make no single slope, as the bottom of the conduction bands moves to another k-point when squeezed. The squeezed side alone gives a dE/d ln V of 1.26 eV and the stretched side −1.28, and neither counts as a result.", "The least direct gap changes by −22 meV when squeezed and by +21 meV when stretched, so its dE/d ln V is 1.08 eV and its dE/dP is −33.4 meV per GPa.", "Spin–orbit coupling may invert the bands, and these values, which leave it out, could then be far off.", "The remaining notes are on the crystal's structure and ground state.", "Another structure of this formula, one from the Materials Project in space group P3m1, lies 14 meV per atom below the crystal."]}, "run_times": {"this_property": ["r²SCAN+rVV10 relaxation in a fixed cell, 11 runs (10 atoms, 128 k-points): from 15 s (3 steps) to 49 s (4 steps) on 16 vCPUs, summing to 4.0 min.", "r²SCAN+rVV10 single point with band energies, 3 runs (10 atoms, 36 k-points): from 9 s to 13 s (both of those: bands at 85 k-points) on 16 vCPUs (AMD EPYC), summing to 32 s.", "Together these used 73 vCPU-minutes."]}}